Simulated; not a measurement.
{"formula": "BaSeO3", "space_group": "R3c", "property": "refractive index and optical absorption", "method": {"name": "r²SCAN by independent particles, moved to HSE06's gap, without excitons, local fields, phonons or spin–orbit coupling", "program": "dft", "known_error": "In our tests on 54 crystals with direct gaps over 1.2 eV, it missed the refractive index measured below the gap by 3% on average, while Abbe numbers were about a quarter too high, and absorption near the edge was often only half the measured."}, "notes": ["Local fields, which are strong in a molecule or a molecular ion, would lower the index most along its bonds, and can halve the birefringence.", "The remaining notes are on the crystal's structure and ground state.", "The gap in r²SCAN is typically 20 to 30% too narrow, by our tests."], "caution": "Some of these results are doubtful; see the notes after them.", "values": {"refractive_index_at_long_wavelengths": 1.91, "electronic_permittivity": 3.66, "refractive_index_at_589_nm": 1.95, "refractive_index_at_589_nm_by_polarisation": {"across c": 2.0, "along c": 1.85}, "birefringence_at_long_wavelengths": 0.136, "birefringence_at_589_nm": 0.148, "abbe_number": 35, "onset_of_direct_absorption_at_1_per_μm_eV": 4.88, "onset_above_band_gap_eV": 0.01, "onset_of_direct_absorption_at_10_per_μm_eV": 5.41, "direct_absorption_at_589_nm_per_μm": 0, "efficiency_of_an_ideal_solar_cell_0.5_μm_thick_by_direct_absorption_percent": 0.0}, "structure": {"cell": {"a": 6.25, "c": 14.504}, "sites": [["Ba", "6a", 0, 0, 0], ["Se", "6a", 0, 0, 0.2556], ["O", "18b", 0.0636, 0.4634, 0.4769]], "relaxed_in": "r²SCAN", "starting_structure": "a calculated one from the Alexandria database"}, "ground_state": {"method": "r²SCAN", "program": "dft", "energy_above_hull_meV_per_atom": 80, "magnetic_order": "none"}, "notes_on_the_results": {"notes": ["Every transition is moved up by 0.85 eV, which makes the least direct gap 4.87 eV, as in HSE06. That is also its band gap.", "The transition across r²SCAN's least direct gap, at Γ, is allowed: its Kane energy 2|p|²/m is 2.94 eV, as a mean over polarisations (4.4 across c and 0.00 along c). That is summed over the 2 transitions within about 0.03 eV of the lowest.", "Some polarisation reaches 1 per μm at 4.87 eV, and at 5.09 eV all of them do, a spread of 0.22 eV. By axis, it is first reached at 4.87 eV across c and 5.09 eV along c.", "Up to 12 eV, the mean ε₂, smoothed by 0.1 eV, has peaks of 3.0 at 6.8 eV and 5.4 at 10.1 eV.", "Spin–orbit coupling, which is left out, narrows the band gap by 0.06 eV, and may move the onsets by as much.", "The onsets share the error of HSE06's gap. In our tests on crystals other than halides to which it gave 4 to 6 eV, HSE06 missed 14 measured band gaps by 0.4 eV on average, nearly always too narrow, and 28 edges of absorption by as much, either way.", "The remaining notes are on the crystal's structure and ground state.", "The crystal's relaxation moved far from the starting structure.", "The crystal lies 80 meV per atom above another structure of this formula, one from the Materials Project in space group P2_1/m."]}, "run_times": {"this_property": ["HSE06 single point with band energies (10 atoms, 3×3×3 k-mesh, bands at 1 k-point): 11 s on 16 vCPUs (Intel Xeon).", "r²SCAN single point with independent-particle optics (10 atoms, 98 k-points, 88 bands, k·p interpolation between the k-points): 34 s on 4 vCPUs (Intel Xeon).", "r²SCAN single point with independent-particle optics (10 atoms, 98 k-points, 1 k-point for the optics, 30 empty bands): 12 s on 4 vCPUs (Intel Xeon).", "Together these used 6.0 vCPU-minutes."]}}